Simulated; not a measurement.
{"formula": "Ni2SiO4", "space_group": "Pnma", "property": "vacancy", "of": {"defect": "Ni vacancy", "site": ["Ni", "4a", 0, 0, 0], "charge": 0}, "method": {"name": "r²SCAN+U (U = 2.4 eV on Ni) supercell, relaxed in a fixed cell", "program": "dft"}, "notes": ["It is in an antiferromagnetic supercell of 112 atoms that repeats every 11.2 Å.", "With a U, the energy of elemental Ni has a shift that is fitted to measured formation enthalpies.", "In the compound the chemical potential of Ni is at most its element's, and wherever it is lower, the vacancy costs less by as much.", "Only the neutral defect was calculated, though in a crystal with a gap a charged one may cost less.", "An element's sites are numbered in the order in which the structure lists them.", "The remaining notes are on the crystal's structure and ground state.", "In our tests on oxides of divalent Mn or Ni, the gap in r²SCAN with a U was mostly too narrow, by up to 1.8 eV.", "r²SCAN+U can choose the wrong magnetic order, or give one to a crystal that really has none."], "values": {"formation_energy_with_its_atom_put_in_its_element_eV": 4.69, "element_as": "Ni's fitted energy", "change_of_net_moment_muB": 4.0}, "structure": {"cell": {"a": 10.14, "b": 5.92, "c": 4.735}, "sites": [["Ni", "4a", 0, 0, 0], ["Ni", "4c", 0.2268, 0.25, 0.4928], ["Si", "4c", 0.4058, 0.25, 0.9267], ["O", "4c", 0.055, 0.25, 0.7171], ["O", "4c", 0.4065, 0.25, 0.2682], ["O", "8d", 0.163, 0.5301, 0.2744]], "relaxed_in": "r²SCAN+U (U = 2.4 eV on Ni)", "starting_structure": "a measured one from the Crystallography Open Database"}, "ground_state": {"method": "r²SCAN+U", "program": "dft", "energy_above_hull_meV_per_atom": 0, "magnetic_order": "antiferromagnetic"}, "notes_on_the_results": {"notes": ["Of the sites that DFT relaxed, the cheapest is Ni1.", "Relaxing moves the nearest atoms: 6 O by 0.06 to 0.17 Å outwards.", "The crystal's gap in r²SCAN+U is 3.88 eV, and the vacancy leaves 2.0 empty states in it, about 2.9 eV above the valence band, and 2.0 empty states in it, about 3.4 eV above the valence band, and 2.0 empty states about 0.3 eV above the valence band.", "If Ni's charge in the crystal is +2, as was assumed, its vacancy leaves two holes. A U can hold them on single atoms, so relaxations were started with them on chosen atoms, and with none chosen. In the lowest, no single atom with a U takes up much of them. Of the three starts, two ended in that state. The start with none chosen ended with them on no single atom with a U, 0.06 eV higher, and with a net moment of 2.1 μB in the cell against the lowest's 4.0. No start put a lone hole on a single anion. Other placements may be lower.", "A learned potential (PET-OMat) gave DFT its first guesses, and found no other low minimum by pushing the atoms around this vacancy. Two further starting structures for DFT, on one of the sites, had a new bond between two of the vacancy's anions. Those gave no clearly lower form. Also relaxed: Ni1 from a starting structure with bonded anions, 0.07 eV higher (its largest move is O's 0.17 Å); Ni2, 0.81 eV higher (its largest move is O's 0.18 Å); another Ni2, 0.82 eV higher (its largest move is O's 0.18 Å)."]}, "run_times": {"this_property": ["The learned potential PET-OMat, relaxations of a supercell with a vacancy (111 atoms, 3 defect positions): 1.9 min on 16 vCPUs (AMD EPYC).", "r²SCAN+U relaxation in a fixed cell, 17 runs (4 k-points, spin-polarised): from 71 s (112 atoms, 5 steps) to 5.3 min (111 atoms, 10 steps) on 16 vCPUs (AMD EPYC), summing to 49 min.", "r²SCAN+U single point, 2 runs (56 atoms, spin-polarised): 41 s (8 k-points) and 2.5 min (32 k-points) on 4 vCPUs (Intel Xeon).", "r²SCAN+U single point, 2 runs (111 atoms, 16 k-points, spin-polarised): 2.9 to 3.1 min each on 16 vCPUs (AMD EPYC).", "Together these used 15 vCPU-hours.", "Its runs, timed or not, include those on the perfect crystal, but not any shared ones behind its element's energy."]}}